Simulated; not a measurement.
{"formula": "LaAlO3", "space_group": "Imma", "property": "shifts of the vibrations at Γ with pressure", "method": {"name": "harmonic modes at Γ, from force constants by perturbation theory in r²SCAN, in cells with 2% less and more volume, with the shape and atoms relaxed", "program": "The DFT code, with our own scripts for the modes and their slopes", "known_error": "In our tests on 14 insulators without moments, half of 62 measured slopes, all under 10 cm⁻¹ per GPa, were met within 0.4, and nine in ten within 1.1."}, "notes": ["A Grüneisen parameter is −d ln ν/d ln V, and a slope is that times the frequency over the bulk modulus, both at zero pressure and 0 K.", "Under 50 cm⁻¹ neither a Grüneisen parameter nor a slope counts as a value, since a small error in the forces can change them much.", "In our tests, two codes' Grüneisen parameters differed by up to 0.15 for lines above 170 cm⁻¹, and mostly by up to 0.4 for those from 90 to 150, and none under 90 was compared. For a line near 90 cm⁻¹ that pressure softens fast, they were −5.9 and −4.4.", "Polar modes are taken at their transverse frequencies.", "The remaining notes are on the crystal's structure and ground state.", "The gap in r²SCAN is typically 20 to 30% too narrow, by our tests."], "caution": "Some of these results are doubtful; see the notes after them.", "structure": {"cell": {"a": 5.36, "b": 7.572, "c": 5.374}, "sites": [["La", "4e", 0, 0.25, 0.4993], ["Al", "4a", 0, 0, 0], ["O", "4e", 0, 0.25, 0.9641], ["O", "8g", 0.25, 0.0183, 0.25]], "relaxed_in": "r²SCAN", "starting_structure": "a calculated one from the Materials Project"}, "values": {"highest_mode_slope_cm-1_per_GPa": 5.9, "highest_mode_gruneisen_parameter": 1.54, "least_gruneisen_parameter_of_modes_from_50_cm-1": -2.1, "modes": [{"frequency_cm-1": 15, "symmetry": "B1g", "allowed_in": "Raman", "gruneisen_parameter": null, "slope_cm-1_per_GPa": null, "kinetic_energy_and_motion": "O 100%"}, {"frequency_cm-1": 45, "symmetry": "B2g", "allowed_in": "Raman", "gruneisen_parameter": null, "slope_cm-1_per_GPa": null, "kinetic_energy_and_motion": "O 99%"}, {"frequency_cm-1": 140, "symmetry": "Ag", "allowed_in": "Raman", "gruneisen_parameter": -1.0, "slope_cm-1_per_GPa": -0.7, "kinetic_energy_and_motion": "La 52%, O 48%"}, {"frequency_cm-1": 143, "symmetry": "B2g", "allowed_in": "Raman", "gruneisen_parameter": 2.1, "slope_cm-1_per_GPa": 1.5, "kinetic_energy_and_motion": "La 99%"}, {"frequency_cm-1": 144, "symmetry": "B3g", "allowed_in": "Raman", "gruneisen_parameter": 2.0, "slope_cm-1_per_GPa": 1.5, "kinetic_energy_and_motion": "La 100%"}, {"frequency_cm-1": 161, "symmetry": "Ag", "allowed_in": "Raman", "gruneisen_parameter": -2.1, "slope_cm-1_per_GPa": -1.7, "kinetic_energy_and_motion": "O 52%, La 48%"}, {"frequency_cm-1": 168, "symmetry": "B3u", "allowed_in": "infrared", "gruneisen_parameter": 3.3, "slope_cm-1_per_GPa": 2.7, "kinetic_energy_and_motion": "O 53%, La 34%"}, {"frequency_cm-1": 173, "symmetry": "B2u", "allowed_in": "infrared", "gruneisen_parameter": 2.66, "slope_cm-1_per_GPa": 2.3, "kinetic_energy_and_motion": "O 52%, La 34%"}, {"frequency_cm-1": 182, "symmetry": "B1u", "allowed_in": "infrared", "gruneisen_parameter": 2.02, "slope_cm-1_per_GPa": 1.8, "kinetic_energy_and_motion": "O 51%, La 34%"}, {"frequency_cm-1": 302, "symmetry": "B3u", "allowed_in": "infrared", "gruneisen_parameter": 1.24, "slope_cm-1_per_GPa": 1.9, "kinetic_energy_and_motion": "O 100%"}, {"frequency_cm-1": 314, "symmetry": "Au", "allowed_in": "neither Raman nor infrared", "gruneisen_parameter": 0.89, "slope_cm-1_per_GPa": 1.4, "kinetic_energy_and_motion": "O 99%"}, {"frequency_cm-1": 341, "symmetry": "B1u", "allowed_in": "infrared", "gruneisen_parameter": 0.05, "slope_cm-1_per_GPa": 0.1, "kinetic_energy_and_motion": "O 99%"}, {"frequency_cm-1": 423, "symmetry": "B3u", "allowed_in": "infrared", "gruneisen_parameter": 1.3, "slope_cm-1_per_GPa": 2.7, "kinetic_energy_and_motion": "Al 67%, O 32%"}, {"frequency_cm-1": 424, "symmetry": "B2u", "allowed_in": "infrared", "gruneisen_parameter": 1.4, "slope_cm-1_per_GPa": 3.0, "kinetic_energy_and_motion": "Al 67%, O 32%"}, {"frequency_cm-1": 426, "symmetry": "B1u", "allowed_in": "infrared", "gruneisen_parameter": 1.32, "slope_cm-1_per_GPa": 2.8, "kinetic_energy_and_motion": "Al 66%, O 33%"}, {"frequency_cm-1": 464, "symmetry": "B1g", "allowed_in": "Raman", "gruneisen_parameter": 2.91, "slope_cm-1_per_GPa": 6.7, "kinetic_energy_and_motion": "O 100%; stretches Al–O"}, {"frequency_cm-1": 465, "symmetry": "B3g", "allowed_in": "Raman", "gruneisen_parameter": 2.9, "slope_cm-1_per_GPa": 6.7, "kinetic_energy_and_motion": "O 100%; stretches Al–O"}, {"frequency_cm-1": 470, "symmetry": "B2g", "allowed_in": "Raman", "gruneisen_parameter": 1.06, "slope_cm-1_per_GPa": 2.5, "kinetic_energy_and_motion": "O 100%"}, {"frequency_cm-1": 477, "symmetry": "B3g", "allowed_in": "Raman", "gruneisen_parameter": 0.95, "slope_cm-1_per_GPa": 2.2, "kinetic_energy_and_motion": "O 100%"}, {"frequency_cm-1": 483, "symmetry": "Ag", "allowed_in": "Raman", "gruneisen_parameter": 0.78, "slope_cm-1_per_GPa": 1.9, "kinetic_energy_and_motion": "O 100%"}, {"frequency_cm-1": 491, "symmetry": "B2u", "allowed_in": "infrared", "gruneisen_parameter": 1.48, "slope_cm-1_per_GPa": 3.6, "kinetic_energy_and_motion": "Al 100%; stretches Al–O"}, {"frequency_cm-1": 492, "symmetry": "B1u", "allowed_in": "infrared", "gruneisen_parameter": 1.53, "slope_cm-1_per_GPa": 3.8, "kinetic_energy_and_motion": "Al 99%; stretches Al–O"}, {"frequency_cm-1": 494, "symmetry": "Au", "allowed_in": "neither Raman nor infrared", "gruneisen_parameter": 1.38, "slope_cm-1_per_GPa": 3.4, "kinetic_energy_and_motion": "Al 99%; stretches Al–O"}, {"frequency_cm-1": 641, "symmetry": "B3u", "allowed_in": "infrared", "gruneisen_parameter": 2.22, "slope_cm-1_per_GPa": 7.1, "kinetic_energy_and_motion": "O 93%; stretches Al–O"}, {"frequency_cm-1": 645, "symmetry": "B2u", "allowed_in": "infrared", "gruneisen_parameter": 2.21, "slope_cm-1_per_GPa": 7.1, "kinetic_energy_and_motion": "O 93%; stretches Al–O"}, {"frequency_cm-1": 652, "symmetry": "B1u", "allowed_in": "infrared", "gruneisen_parameter": 1.95, "slope_cm-1_per_GPa": 6.3, "kinetic_energy_and_motion": "O 93%; stretches Al–O"}, {"frequency_cm-1": 767, "symmetry": "B3g", "allowed_in": "Raman", "gruneisen_parameter": 1.54, "slope_cm-1_per_GPa": 5.9, "kinetic_energy_and_motion": "O 100%; stretches Al–O"}], "bulk_modulus_GPa": 201, "percent_change_of_axes_for_1_percent_of_volume": {"a": 0.33, "b": 0.33, "c": 0.34}}, "measured": ["Measured on LaAlO3 (rhombohedral perovskite, R-3c): bulk modulus 177 GPa (XRD).", "Measured on LaAlO3 (R-3c): bulk modulus 190 GPa."], "ground_state": {"method": "r²SCAN", "program": "dft", "energy_above_hull_meV_per_atom": 0, "magnetic_order": "none"}, "notes_on_the_results": {"notes": ["The lowest frequency is too near zero to tell whether the crystal would distort, since for such a vibration a real one under 20 cm⁻¹ can't be told from an imaginary one.", "In its harmonic spectrum, by frozen waves, a mode at Γ or on the zone's boundary is too soft, beside the calculation's noise, to be sure of its frequency or that it's real."]}, "run_times": {"this_property": ["r²SCAN relaxation in a fixed cell, 6 runs (10 atoms, 7×7×7 k-mesh): from 5 s (1 step) to 14 s (5 steps) on 16 vCPUs (AMD EPYC), summing to 52 s.", "r²SCAN DFPT Γ-point phonons with their ground state, 3 runs (10 atoms, 72 k-points): 12 to 13 s each on 16 vCPUs (Intel Xeon), summing to 37 s.", "Together these used 24 vCPU-minutes."]}}